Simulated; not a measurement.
{"formula": "Ba4Au3Si20", "space_group": "Pm-3n", "property": "surface energy and work function", "of": {"face": "(1 1 0)", "termination": "half a plane of BaAu, with Si at 0.58 Å beneath it as cut"}, "method": {"name": "r²SCAN on a slab", "program": "dft", "known_error": "In our r²SCAN tests, work functions were 0.2 eV too low on average and up to 0.7 (37 faces of 16 crystals), and five elements' mean surface energies within 21% of measurement; compounds' are untested."}, "notes": ["The surface stress is rough: in our test on one face of a metal, it went from 0.8 to 1.9 N/m with the mesh and the thickness.", "The cut leaves half of one plane on each side, and a face that ends in a whole plane can have very different values.", "The cut breaks 25.9 Ba–Si (3.53 to 4.04 Å), 5.2 Au–Si (2.47 Å), 5.2 Ba–Au (3.70 Å) and 2.6 Si–Si (2.40 Å) bonds per nm², for the two new faces together.", "The slab is bare and stoichiometric. A learned potential (PET-OMat) chose its cut and starting positions, from which r²SCAN relaxed it. A reconstruction may have been missed, and no other thickness was tried.", "The values leave out spin–orbit coupling."], "values": {"surface_energy_J_per_m2": 0.92, "work_function_eV": 3.82, "tensile_surface_stress_averaged_over_directions_N_per_m": -0.3, "outer_atoms_move_out_from_slab_middle_A": {"Ba": -0.46, "Au": -0.48}}, "structure": {"cell": {"a": 10.456}, "sites": [["Ba", "2a", 0, 0, 0], ["Ba", "6c", 0.25, 0, 0.5], ["Au", "6d", 0.25, 0.5, 0], ["Si", "16i", 0.1837, 0.1837, 0.1837], ["Si", "24k", 0, 0.1172, 0.3049]], "relaxed_in": "r²SCAN", "starting_structure": "a calculated one from the Materials Project", "slab": {"atoms": 108, "thickness_A": 14.8, "surface_cell": {"a": 10.46, "b": 14.79, "gamma": 90.0}}}, "ground_state": {"method": "r²SCAN", "program": "dft", "energy_above_hull_meV_per_atom": 0, "magnetic_order": "none"}, "notes_on_the_results": {"notes": ["Another cut of this face gives 0.94 J/m², as the mean of its two sides."]}, "run_times": {"this_property": ["The learned potential PET-OMat, first guess at the structure, which DFT may not use (54 atoms): 8 s on 4 vCPUs (Intel Xeon).", "The learned potential PET-OMat, screening and relaxations of candidate slabs, 4 runs: from 2.0 min (at most 112 atoms, 1 face) to 3.9 min (at most 200 atoms, 3 faces) on 16 vCPUs (AMD EPYC), summing to 12 min.", "r²SCAN relaxation in a fixed cell, 5 runs (cell with vacuum): from 72 s (54 atoms, 16 k-points, 5 steps) to 3.4 min (108 atoms, 12 k-points, 8 steps) on 16 vCPUs (AMD EPYC), summing to 11 min.", "r²SCAN single point, 7 runs: from 72 s (54 atoms, 176 k-points) to 3.2 min (108 atoms, 24 k-points, cell with vacuum) on 16 vCPUs (AMD EPYC), summing to 13 min.", "r²SCAN single point (54 atoms, 252 k-points): 5.3 min on 4 vCPUs (Intel Xeon Platinum 8124M).", "Together these used 10 vCPU-hours.", "These runs were for 5 cuts of its faces together."]}}